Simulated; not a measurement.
{"formula": "Ca4LaO(BO3)3", "space_group": "Cm", "property": "relaxed structure and ground state", "method": {"name": "LAK", "program": "VASP 6.6.1", "in_general": "The crystal is relaxed with density functional theory in VASP, a plane-wave PAW code, using LAK, a meta-GGA functional, with spin. DFT starts from a learned potential's guess (PET-MAD or PET-OMat) where that lies near the starting structure, and from the starting structure too where the guess goes far. A few collinear magnetic orders are tried wherever a moment survives, and the relaxation keeps the starting symmetry unless such an order lowers it. All this is at 0 K, for perfectly ordered crystals, without zero-point energy, spin–orbit coupling, a Hubbard U or long-range dispersion forces. VASP gives the energies, forces and stresses, and our own optimiser moves the atoms and the cell, with the stress corrected for the finite cutoff."}, "values": {"volume_Å3_per_atom": 13.1, "density_g_per_cm3": 3.46, "formation_energy_eV_per_atom": -3.219, "band_gap_eV": 4.89, "least_direct_gap_eV": 4.89, "magnetic_order": "none"}, "structure": {"cell": {"a": 8.191, "b": 16.134, "c": 3.638, "beta": 101.29}, "sites": [["Ca", "4b", 0, 0.1147, 0], ["Ca", "4b", 0.1289, 0.3194, 0.3404], ["La", "2a", 0.3529, 0, 0.6663], ["B", "2a", 0.7428, 0, 0.3775], ["B", "4b", 0.3114, 0.1967, 0.757], ["O", "2a", 0.1735, 0, 0.0834], ["O", "2a", 0.5706, 0, 0.2828], ["O", "4b", 0.1596, 0.1695, 0.558], ["O", "4b", 0.3196, 0.2717, 0.94], ["O", "4b", 0.3272, 0.4255, 0.4244], ["O", "4b", 0.4534, 0.1493, 0.7661]], "relaxed_in": "LAK", "starting_structure": "a measured one from the Crystallography Open Database", "before_relaxation": {"space_group": "Cm", "cell": {"a": 8.183, "b": 16.11, "c": 3.623, "beta": 101.36}, "sites": [["Ca", "4b", 0, 0.1138, 0], ["Ca", "4b", 0.124, 0.32, 0.3307], ["La", "2a", 0.3505, 0, 0.6651], ["B", "2a", 0.7419, 0, 0.3761], ["B", "4b", 0.3127, 0.1954, 0.7531], ["O", "2a", 0.1752, 0, 0.0811], ["O", "2a", 0.5707, 0, 0.2791], ["O", "4b", 0.1591, 0.1699, 0.5582], ["O", "4b", 0.3238, 0.2703, 0.9421], ["O", "4b", 0.3274, 0.4256, 0.4252], ["O", "4b", 0.454, 0.1478, 0.7587]]}}, "measured": ["Measured at an unlisted temperature: a = 8.183 Å, b = 16.110 Å, c = 3.623 Å and β = 101.36° (Zhurnal Neorganicheskoi Khimii 48, 5, 2003; COD 1510887). The relaxed volume is 0.7% larger. In the measured cell, the relaxed fractional coordinates put every atom within 0.05 Å of its measured place."], "notes_on_the_results": {"notes": ["Relaxed Ca₄LaO(BO₃)₃: space group Cm, 18 atoms in the primitive cell, 13.10 Å³ per atom, 3.46 g/cm³", "Neighbours: Ca1 has 6 O at 2.32 to 2.43 Å [CaO₆ octahedron, angles 80 to 100°]. Ca2 has 8 O (6 at 2.34 to 2.54 and 2 at 2.95 to 3.04 Å). La has 6 O at 2.31 to 2.58 Å [LaO₆ octahedron, uneven bonds, angles 74 to 105°; 2 more O at 3.15 Å]. B1 and B2 have 3 O at 1.38 to 1.39 Å. O1 has 2 La at 2.31 and 2.33 Å and 2 Ca at 2.32 Å. O2 has 1 B at 1.38 Å, 2 La at 2.47 and 2.58 Å and 2 Ca at 2.95 Å. O3 and O5 have 1 B at 1.38 Å and 3 Ca at 2.34 to 2.54 Å. O4 has 1 B at 1.38 Å and 4 Ca (3 at 2.34 to 2.54 and 1 at 3.04 Å). O6 has 1 B at 1.39 Å, 2 Ca at 2.35 and 2.36 Å and 1 La at 2.55 Å. The shortest Ca–B distance is 2.75 Å, Ca–Ca 3.61 Å, La–La 3.64 Å and Ca–La 3.83 Å.", "Formation energy: −3.219 eV per atom, from fcc Ca (space group Fm-3m), double hcp La (space group P6_3/mmc, antiferromagnetic in LAK, unlike the real metal), α-rhombohedral B (space group R-3m) and O₂ molecules.", "Magnetism: no moments survive from a start with parallel spins.", "Band gap (LAK): 4.89 eV, direct, at Γ."]}, "run_times": {"this_calculation": ["VASP, LAK single point (18 atoms, 20 k-points, spin-polarised, light settings): 5.2 min on 4 vCPUs (Intel Xeon).", "VASP, LAK single point (18 atoms, 84 k-points): 4.5 min on 16 vCPUs (Intel Xeon).", "The learned potential PET-OMat, finite-difference Hessian to precondition DFT's relaxation (18 atoms): 15 s on 4 vCPUs (AMD EPYC).", "VASP, LAK relaxation (18 atoms, 20 k-points, 4 steps): 3.7 min on 16 vCPUs (Intel Xeon).", "VASP, LAK single point with band energies (18 atoms, 48 k-points, bands at 99 k-points): 11 min on 16 vCPUs (Intel Xeon).", "Together these used 5.5 vCPU-hours."]}}